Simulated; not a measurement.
{"material": "P6₃/mmc Hf₂S(0001) on Fm-3m LaMg₃(111)", "family": "joints between two conductors", "design": {"substrate": "LaMg3", "film": "Hf2S", "fit": 1}, "method": "One abrupt interface between two stoichiometric slabs in vacuum, at 0 K, with the film strained to the substrate. Indices are on the axes of each space group's standard setting. Each crystal was relaxed beforehand in r²SCAN+rVV10 in VASP. The learned potential PET-MAD ranked its faces and endings, and with D3 chose the arrangement, and but for magnetic metals and some other magnets set the film's thinning and inner displacements and each slab's far face, which DFT holds as they are. r²SCAN+rVV10 in our DFT code (PAW, 480 eV, dipole correction) relaxed up to 6 Å on each side of the interface, and the same atoms of each slab alone, for up to three pairs of endings. The values are those of the pair with the highest work of separation less the cost of its two cuts, which is the potential's less what the bare slabs gain in DFT.", "check_against_measurements": {"summary": "The works were compared with published values for 30 pairs. The 6 pairs of solid elements, whose values rest on estimated surface energies, were 0.27 J/m² off (root mean square), but the 24 of a metal on a carbide, nitride or boride, mostly measured as liquid drops and then raised by 28% (the median by which the solid metals' calculated surface energies exceed their liquids' measured surface tensions), were 1.3 J/m² too high on average, and their differences hardly beat predicting none (1.15 against 1.26 J/m²). The work functions of 41 faces, nearly all of elements, were 0.31 eV off, and 0.11 eV too low on average. Works between other compounds, and the distance, are unchecked. About a fifth of the library was added after this comparison: most of its magnets, ordered alloys and semimetals, every crystal of over 24 atoms, and those with Pr, Nd or a noble gas.", "properties": {"work of separation": {"bar": "missed, with an error in a change of 1.18 J/m², against a bar of 0.45 and 1.44 for predicting no change", "least_change_taken_as_resolved": "1.45 J/m²"}, "contact potential": {"bar": "missed, with an error in a change of 0.41 eV, against a bar of 0.30 and 0.82 for predicting no change", "least_change_taken_as_resolved": "0.45 eV"}}}, "warnings": ["Nothing tests how far the two crystals would react in time, or whether this interface could be grown. Other faces, endings or oxygen contents can give very different values."], "caution": "Some of these results are doubtful; see the notes after them.", "substrate": {"formula": "LaMg3", "space_group": "Fm-3m", "lattice_lengths_A": [7.47, 7.47, 7.47], "face": "(111)", "cells_in_the_ending": 1, "outer_planes_before_relaxing": "Mg, La at 1.1 Å, Mg at 2.2 Å", "on_the_relaxed_bare_face": "each element's outermost atom lies at a depth of 0.0 Å for Mg and 0.7 Å for La", "bare_work_function_eV": 3.34}, "film": {"formula": "Hf2S", "space_group": "P6_3/mmc", "lattice_lengths_A": [3.366, 3.366, 11.71], "face": "(0001)", "cells_in_the_ending": 1, "outer_planes_before_relaxing": "S, Hf at 1.8 Å", "on_the_relaxed_bare_face": "each element's outermost atom lies at a depth of 0.0 Å for S and 1.5 Å for Hf", "note": "The lattice lengths are the unstrained crystal's, and the bare levels the strained film's.", "bare_work_function_eV": 5.94}, "fit": "7 cells of Hf₂S(0001) on 3 of LaMg₃(111), with [1-540] along [1-21], in 72.5 Å² and 78 atoms; the film is strained by +2.7% and +2.7% in the plane and −2.0% along its normal", "values": {"work_of_separation_J_per_m2": 2.47, "shortest_distance_across_A": 2.55, "contact_potential_eV": 2.6}, "standard_errors": {"work_of_separation_J_per_m2": 0.12, "contact_potential_eV": 0.77, "shortest_distance_across_A": 0.25}, "definitions": {"work_of_separation_J_per_m2": "The energy to part the interface into two relaxed slabs, with the film still strained.", "shortest_distance_across_A": "The shortest distance between an atom of the substrate and one of the film.", "contact_potential_eV": "The film's work function less the substrate's, on the bare faces that join.", "standard_errors": "Rough allowances for tied endings, a field in a slab, charge in r²SCAN's bands or a semimetal's gap on the k-mesh. They aren't statistical, and leave out the method's own error."}, "search": ["the learned potential PET-MAD, with D3's dispersion, relaxed 96 placings of 6 pairs of endings, and has a work of separation of 2.31 J/m² for this one", "LaMg₃ ends, before relaxing and in one cell of its face, in Mg, La at 1.1 Å, Mg at 2.2 Å", "Hf₂S ends, before relaxing and in one cell of its face, in S, Hf at 1.8 Å"], "other_endings": ["in the same DFT with LaMg₃ ending in La, Mg at 1.1 Å, Mg at 2.2 Å and Hf₂S ending in Hf, Hf at 2.3 Å, which ranks 0.23 J/m² behind: contact potential +1.97 eV and work of separation 2.23 J/m², with a bare work function of 2.41 eV for LaMg₃, a bare work function of 4.39 eV for Hf₂S and Hf–La nearest across (its joined cell's furthest atom, of Mg, moved 1.41 Å; less sure, for a rearranged joined cell)", "in the same DFT with Hf₂S ending in Hf, Hf at 2.3 Å, which ranks 0.26 J/m² behind: contact potential +1.05 eV and work of separation 2.23 J/m², with a bare work function of 4.39 eV for Hf₂S and Hf–Mg nearest across (its joined cell's furthest atom, of Mg, moved 1.25 Å; less sure, for a rearranged joined cell and a rearranged bare slab)", "another pair of endings ties with the first, in this ranking or in the potential's alone, so its values could have come first"], "bonding": "shortest distance across 2.55 Å (S–Mg, the film's atom first); contacts within 1.17 times their covalent radii and 0.7 Å of both atoms' shortest: S–Mg 12.4 per nm² at 2.55–2.73 Å, S–La 12.4 per nm² at 2.89–3.16 Å", "structure": {"cell_A": [[0.0, 9.148, 0.0], [-7.923, -4.574, 0.0], [0.0, 0.0, 36.0]], "symbols": "Mg Mg La Mg Mg Mg La Mg Mg Mg La Mg Mg Mg La Mg Mg Mg La Mg Mg Mg La Mg Mg Mg La Mg Mg Mg La Mg Mg Mg La Mg Hf Hf S Hf Hf S Hf Hf S Hf Hf S Hf Hf S Hf Hf S Hf Hf S Hf Hf S Hf Hf S Hf Hf S Hf Hf S Hf Hf S Hf Hf S Hf Hf S", "substrate_atoms": 36, "positions_from_the_learned_potential_A": [[-5.28, 3.06, 6.58], [-5.28, 0.01, 7.14], [-2.64, 1.53, 8.31], [-5.28, 3.06, 9.53], [-5.28, 0.0, 10.51], [-2.64, 1.52, 11.59], [-5.28, 3.05, 12.67], [-5.27, 0.01, 14.05], [-2.67, 1.55, 14.89], [-5.27, 3.05, 15.85], [-5.62, -0.76, 17.57], [-3.64, 1.86, 18.07], [-7.92, -1.52, 6.58], [-7.92, -4.57, 7.14], [-5.28, -3.04, 8.31], [-7.92, -1.52, 9.53], [-7.92, 4.57, 10.51], [-5.28, -3.05, 11.59], [0.0, 3.05, 12.67], [-7.92, 4.57, 14.04], [-5.3, 6.05, 14.89], [-0.01, 3.05, 15.58], [-0.45, 0.67, 17.56], [-5.02, 5.05, 18.07], [-2.64, -1.52, 6.58], [-2.64, 4.58, 7.14], [-7.92, 1.53, 8.31], [-2.64, -1.52, 9.53], [-2.64, 4.57, 10.51], [-7.92, 1.52, 11.59], [-2.64, 7.62, 12.67], [-2.65, 4.57, 14.07], [-7.88, 1.55, 14.9], [-2.65, -1.52, 15.9], [-1.77, 4.67, 17.58], [-7.07, 2.26, 18.09], [-2.6, 7.63, 29.42], [-0.71, 8.29, 27.16], [-2.22, 0.44, 25.43], [-0.72, 8.3, 23.69], [-2.6, 7.63, 21.35], [-2.26, 0.47, 19.75], [-4.86, 5.02, 29.42], [-2.97, 5.67, 27.16], [-4.49, -2.17, 25.43], [-2.96, 5.67, 23.69], [-4.87, 5.02, 21.42], [-4.48, -2.21, 19.74], [-1.46, 4.37, 29.42], [-7.5, 0.45, 27.16], [-1.09, 6.33, 25.43], [-7.5, 0.43, 23.69], [-1.43, 4.36, 21.34], [-1.05, 6.36, 19.75], [-7.12, 2.41, 29.42], [-5.24, 3.06, 27.16], [-6.75, 4.37, 25.43], [-5.24, 3.06, 23.72], [-7.12, 2.39, 21.42], [-6.75, 4.32, 19.76], [-3.73, 1.75, 29.42], [-1.84, 2.41, 27.16], [-3.35, 3.71, 25.43], [-1.84, 2.41, 23.69], [-3.72, 1.76, 21.42], [-3.39, 3.74, 19.76], [-0.33, 1.1, 29.42], [-6.37, -2.82, 27.16], [-7.88, -1.52, 25.43], [-6.38, -2.82, 23.69], [-0.34, 1.13, 21.34], [-7.88, -1.51, 19.55], [-5.99, -0.86, 29.42], [-4.11, -0.21, 27.16], [-5.62, 1.1, 25.43], [-4.12, -0.22, 23.69], [-6.02, -0.89, 21.34], [-5.58, 1.11, 19.76]], "relaxed_positions_A": [[-5.28, 3.06, 6.58], [-5.28, 0.01, 7.14], [-2.64, 1.53, 8.31], [-5.28, 3.06, 9.53], [-5.28, 0.0, 10.51], [-2.64, 1.52, 11.59], [-5.28, 3.05, 12.67], [-5.28, 0.02, 14.07], [-2.7, 1.56, 14.91], [-5.27, 3.04, 15.87], [-5.66, -0.73, 17.55], [-3.63, 1.84, 18.11], [-7.92, -1.52, 6.58], [-7.92, -4.57, 7.14], [-5.28, -3.04, 8.31], [-7.92, -1.52, 9.53], [-7.92, 4.57, 10.51], [-5.28, -3.05, 11.59], [0.0, 3.05, 12.67], [-7.91, 4.58, 14.06], [-5.28, 6.04, 14.92], [-0.0, 3.07, 15.58], [-0.42, 0.73, 17.56], [-5.03, 5.06, 18.1], [-2.64, -1.52, 6.58], [-2.64, 4.58, 7.14], [-7.92, 1.53, 8.31], [-2.64, -1.52, 9.53], [-2.64, 4.57, 10.51], [-7.92, 1.52, 11.59], [-2.64, 7.62, 12.67], [-2.65, 4.57, 14.07], [-7.86, 1.58, 14.93], [-2.63, -1.51, 15.97], [-1.79, 4.62, 17.57], [-7.11, 2.28, 18.12], [-2.61, 7.64, 29.51], [-0.72, 8.29, 27.25], [-2.23, 0.45, 25.51], [-0.73, 8.3, 23.76], [-2.61, 7.63, 21.42], [-2.25, 0.45, 19.8], [-4.87, 5.02, 29.51], [-2.99, 5.67, 27.25], [-4.5, -2.17, 25.51], [-2.97, 5.67, 23.76], [-4.89, 5.03, 21.47], [-4.5, -2.19, 19.79], [-1.48, 4.37, 29.51], [-7.51, 0.45, 27.25], [-1.1, 6.33, 25.51], [-7.51, 0.43, 23.77], [-1.44, 4.36, 21.42], [-1.08, 6.33, 19.8], [-7.14, 2.41, 29.51], [-5.25, 3.06, 27.25], [-6.76, 4.37, 25.51], [-5.25, 3.06, 23.78], [-7.14, 2.39, 21.48], [-6.78, 4.34, 19.81], [-3.74, 1.75, 29.51], [-1.85, 2.41, 27.25], [-3.37, 3.71, 25.51], [-1.85, 2.41, 23.77], [-3.73, 1.76, 21.48], [-3.38, 3.73, 19.82], [-0.34, 1.1, 29.51], [-6.38, -2.82, 27.25], [-7.89, -1.51, 25.51], [-6.39, -2.82, 23.77], [-0.36, 1.13, 21.42], [-7.9, -1.52, 19.62], [-6.0, -0.86, 29.51], [-4.12, -0.21, 27.25], [-5.63, 1.1, 25.51], [-4.13, -0.22, 23.76], [-6.03, -0.89, 21.42], [-5.6, 1.09, 19.81]], "largest_force_eV_per_A": 0.027}, "notes_on_the_results": {"warnings": ["Alone, the slab of LaMg₃ has rearranged, moving an atom of Mg by 2.8 Å. Its bare levels are that slab's, and the work is measured against it."]}, "run_times": ["structure search with the learned potential PET-MAD and D3 (78 atoms): 183 s on 16 vCPUs (AMD EPYC).", "r²SCAN+rVV10 relaxation of a slab in our DFT code, 7 runs (36 to 78 atoms): 24 to 182 s each on 16 vCPUs (AMD EPYC, Intel Xeon).", "r²SCAN+rVV10 single point of a slab in our DFT code, 7 runs (36 to 78 atoms): 22 to 227 s each on 16 vCPUs (AMD EPYC)."]}